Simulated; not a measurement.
{"formula": "FeGaV3Se8", "space_group": "R3m", "property": "relaxed structure and formation energy", "method": {"name": "r²SCAN", "program": "dft", "known_error": "On magnetic metals in our tests, it missed measured formation enthalpies by 0.08 eV per atom and volumes by 2% on average. Its competing phases and elements may have used any of our builds. Put on one zero, their energies agreed within 0.13 meV per atom in nine of ten, but about one magnetic run in fifty ended in another state."}, "notes": ["A learned potential took the relaxation's first steps, and DFT finished it. No distortion of lower symmetry was looked for, except any that an order of spins or orbitals brings, so the crystal may be unstable against one.", "The hull is built from a list of measured and predicted phases of these elements, in the same method. Most of those were relaxed by a learned potential and then loosely by DFT, which in a few left the potential's cell as it was.", "In our tests the cohesive energies of 22 transition metals missed by 0.4 eV per atom on average, and a compound carries its elements' errors in proportion.", "The states at the Fermi level are averaged over about 0.1 eV.", "A label such as Se1 counts that element's sites, in the structure's order.", "Our list of phases has no other structure of this formula, so none was compared.", "Without a U, r²SCAN can turn an insulating sulfide or selenide with moments into a metal, as r²SCAN did GaV₄S₈ in our tests, though most such metals had no gap in HSE06 either.", "r²SCAN can give a metal moments that are too large, or that the real one lacks, and can choose the wrong order."], "caution": "Some of these results are doubtful; see the notes after them.", "values": {"formation_energy_eV_per_atom": -0.808, "energy_above_hull_meV_per_atom": 0, "cohesive_energy_eV_per_atom": 4.02, "band_gap_eV": 0.0, "states_at_fermi_level_per_eV_per_atom": 0.19, "unenhanced_sommerfeld_coefficient_mJ_per_K2_per_mol_of_atoms": 0.44, "density_g_per_cm3": 5.61, "volume_Å3_per_atom": 20.72, "magnetic_order": "antiferromagnetic", "kind_of_order_is_decided_in_this_method": false, "net_moment_μB_per_formula_unit": 0.0, "dimensions_of_bonding": 3, "is_polar": true, "nearest_neighbours_Å": {"Fe–Se": 2.4, "Ga–Se": 2.41, "V–Se": 2.44}, "neighbours": {"Fe": "6 Se (3 at 2.40 and 3 at 2.68 Å) and 3 V at 3.09 Å [FeSe₆ octahedron, uneven bonds, angles 76 to 101°]", "Ga": "4 Se (3 at 2.41 and 1 at 2.43 Å) [GaSe₄ tetrahedron]", "V": "6 Se (3 at 2.44 and 3 at 2.66 Å), 1 Fe at 3.09 Å and 2 V at 3.12 Å [VSe₆ octahedron, angles 76 to 100°]", "Se1": "1 Ga at 2.43 Å and 3 V at 2.66 Å", "Se2": "3 V at 2.44 Å", "Se3": "1 Ga at 2.41 Å, 2 V at 2.66 Å and 1 Fe at 2.68 Å", "Se4": "1 Fe at 2.40 Å and 2 V at 2.44 Å"}, "lowest_mixture_of_other_formulas": [{"formula": "V5Se8", "space_group": "C2/m", "share_of_atoms": 0.569, "formation_energy_eV_per_atom": -0.98, "structure_is_from": "the Materials Project"}, {"formula": "Ga2Se3", "space_group": "Cc", "share_of_atoms": 0.192, "formation_energy_eV_per_atom": -0.704, "structure_is_from": "the Materials Project"}, {"formula": "Fe4Se5", "space_group": "P4/n", "share_of_atoms": 0.173, "formation_energy_eV_per_atom": -0.429, "structure_is_from": "our own calculations"}, {"formula": "V2Se9", "space_group": "C2/c", "share_of_atoms": 0.066, "formation_energy_eV_per_atom": -0.478, "structure_is_from": "the Materials Project"}], "energy_above_that_mixture_meV_per_atom": -9}, "structure": {"cell": {"a": 7.25, "c": 17.756}, "sites": [["Fe", "3a", 0, 0, 0], ["Ga", "3a", 0, 0, 0.3959], ["V", "9b", 0.1437, 0.8563, 0.859], ["Se", "3a", 0, 0, 0.2591], ["Se", "3a", 0, 0, 0.7666], ["Se", "9b", 0.1514, 0.8486, 0.1064], ["Se", "9b", 0.1628, 0.8372, 0.6053]], "relaxed_in": "r²SCAN", "before_relaxation": {"source": "a guess, made by putting other elements into another crystal's structure, and relaxing or resizing it with learned potentials", "space_group": "R3m", "cell": {"a": 7.244, "c": 17.695}, "sites": [["Fe", "3a", 0, 0, 0], ["Ga", "3a", 0, 0, 0.4], ["V", "9b", 0.1402, 0.8598, 0.8624], ["Se", "3a", 0, 0, 0.2623], ["Se", "3a", 0, 0, 0.7675], ["Se", "9b", 0.1513, 0.8487, 0.1097], ["Se", "9b", 0.1596, 0.8404, 0.6053]]}}, "notes_on_the_results": {"notes": ["Through its 6 Se, Fe shares edges with 6 V, and corners with 3 Ga. Through its 4 Se, Ga shares corners with 3 Fe and 9 V. Through its 6 Se, V shares edges with 2 Fe and 4 V, and corners with 3 Ga.", "The formation energy is relative to ferromagnetic bcc Fe, α-Ga, bcc V and trigonal Se.", "The relaxed crystal is itself among the listed phases, one built by analogy with a form of GaCrV₃Se₈.", "The magnetic order is undecided, since the lowest states are too close to rank with confidence.", "Its Fermi level lies about 0.3 eV below a gap of about 0.4 eV, with 2 holes between them for every 26 atoms."]}, "run_times": {"relaxation_and_ground_state": ["The learned potential PET-OMat, first guess at the structure, which DFT may not use (13 atoms): 8 s on 4 vCPUs (AMD EPYC).", "r²SCAN single point, 15 runs (13 atoms): from 11 s (5×5×5 k-mesh, light settings) to 35 s (5×5×5 k-mesh, spin-polarised, light settings) on 4 vCPUs (AMD EPYC), summing to 5.5 min.", "r²SCAN single point, 20 runs (spin-polarised): from 11 s (26 atoms, 64 k-points, light settings) to 94 s (26 atoms, 256 k-points) on 16 vCPUs (AMD EPYC), summing to 8.7 min.", "r²SCAN relaxation, 6 runs (spin-polarised): from 35 s (13 atoms, 175 k-points, 7 steps) to 1.9 min (26 atoms, 72 k-points, 10 steps) on 16 vCPUs (AMD EPYC), summing to 6.8 min.", "r²SCAN single point with band energies (26 atoms, 256 k-points, bands at 68 k-points, spin-polarised): 3.8 min on 16 vCPUs (Intel Xeon).", "Together these used 5.5 vCPU-hours."]}}